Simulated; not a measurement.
{"material": "amorphous SiO₂/largely crystalline HfO₂ with an oxide layer of 75% B and 25% Ba", "family": "dipole layers between amorphous silica and largely crystalline hafnia", "design": {"dopant": "B", "codopant": "Ba", "share": 25}, "added_cations_1e14_per_cm2": {"B": 5.44, "Ba": 1.81}, "method": "Learned potentials made this structure. NEP89 quenched the two films, and PET-MAD relaxed them, and then, with every mass set to 25 u, melted the middle of the stack at 5000 K, held it at 3200 K for 4.5 ps, cooled it to 1400 K in 9 ps and then to 100 K, and relaxed it. r²SCAN at 500 eV (PAW, Γ point, dipole correction) then relaxed it for up to 12 steps, towards 0.12 eV/Å. Atoms tagged 0 stayed where the potentials put them, and those tagged 2 moved as one body. The undoped stacks' and crystalline oxides' values were calculated beforehand in the DFT code, with the same PAW files. A threshold shift is the vacuum step of a blank, which is the same stack with a layer of HfO₂, less this stack's.", "check_against_measurements": "This method missed its check: for six elements, differences between mean shifts were 0.32 V off, where 0.25 was allowed and predicting no change gives 0.44. That supports a large change's direction, and not its size. The other quantities are unchecked. No measured shift was compared for B. No measured shift was compared for Ba.", "limits": "There is no silicon channel, gate metal or fixed charge, and the layer was put at the interface by hand. The potentials have no explicit long-range electrostatics. PET-MAD's energies favour large dipoles more than r²SCAN's do, so it probably exaggerates differences between layers. The slab's free faces can set its gap. The melt's height is fixed by an assumed volume for each oxide, which the added thickness mostly repeats.", "note": "This is one small glass. Its step scatters from glass to glass by 0.6 to 1.2 V, depending on the layer, so only the mean of many is a prediction. A state's shares are as the DFT code divides it among the atoms, and another division would give other shares.", "zero_of_the_shifts": "The blank only adds HfO₂ to HfO₂, which should shift nothing, yet its vacuum step lies 0.26 ± 0.05 V from that of the stack with no layer, for an unknown cause. So the zero of these shifts is unsure by about that much, and those from the blank were mostly more negative than the measured ones.", "threshold_shift_of_all_cells_V": {"mean": -0.662, "standard_error": 0.083, "cells": 128, "mean_from_the_stack_with_no_layer": -0.397}, "r2SCAN": {"vacuum_step_hafnia_less_silica_eV": -2.123, "slab_gap_eV": 3.602, "highest_filled_state_shares": {"O": 0.93, "Si": 0.0, "Hf": 0.06, "Ba": 0.01, "B": 0.0}, "lowest_empty_state_shares": {"O": 0.4, "Si": 0.0, "Hf": 0.6, "Ba": 0.0, "B": 0.0}, "threshold_shift_V": 1.327, "largest_force_left_eV_per_angstrom": 0.117, "dopants": {"B": {"effective_coordination_number": 2.97, "oxygen_bond_angstrom": 1.37, "share_of_its_oxygens_on_Si": 0.24, "share_of_its_oxygens_on_Hf": 0.71}, "Ba": {"effective_coordination_number": 5.88, "oxygen_bond_angstrom": 2.83, "share_of_its_oxygens_on_Si": 0.17, "share_of_its_oxygens_on_Hf": 1.0}}, "Si_O_Si_bridges": 44, "oxygens_on_one_Si": 8, "O_O_bonds": 0}, "structure_from_the_learned_potentials": {"cell_angstrom": [10.5, 10.5, 29.0], "elements": "O Si O O Si O O O Si O O O Si Si O O Si O O Si Si Si O O O O O O O Si Si O O Si O Si Si O Si O O O O O O O Si O O Si O Si O Si O Si O O O Si O O O Si O O Si Si O O O O O O Hf O O Hf O Hf O Hf O O Hf O O O O O O Hf O O Hf Hf O O Hf O Hf O O O O O O Hf Hf Hf O Hf O Hf Hf O Hf O O O O Hf O O O Hf Hf O O Hf O O O Hf O O Hf O O O Hf O O O Ba O Ba O B O O O B O O O O B B B O O B", "tags": "1110100111100111100000000110110111001101000010001111101001101001000010112221222212112121221121211111221121111122211211221122122112221211122212211111111111111111111", "positions_angstrom": [[2.052, 0.067, 11.972], [0.603, 0.013, 11.253], [5.99, 6.183, 9.233], [5.727, 4.44, 7.392], [5.946, 9.222, 12.0], [9.86, 3.636, 5.992], [4.069, 10.345, 7.731], [8.915, 8.164, 11.067], [1.929, 5.058, 11.958], [6.829, 3.719, 9.681], [7.342, 9.567, 12.739], [3.89, 1.062, 5.388], [5.192, 7.603, 6.176], [6.829, 0.0, 9.565], [1.494, 4.682, 10.409], [3.217, 5.749, 9.007], [1.629, 5.912, 9.316], [2.062, 2.992, 5.741], [9.553, 6.292, 6.15], [6.739, 4.906, 8.55], [4.602, 10.347, 6.186], [10.162, 10.208, 6.618], [0.714, 2.523, 7.928], [4.682, 3.587, 5.304], [3.867, 2.398, 7.647], [9.928, 10.283, 12.369], [1.95, 3.692, 12.792], [0.279, 1.008, 5.821], [9.053, 2.559, 9.14], [10.062, 8.034, 9.938], [3.622, 2.554, 6.027], [0.76, 6.977, 10.202], [4.752, 10.345, 12.1], [8.858, 9.017, 12.483], [6.201, 0.14, 6.353], [4.479, 6.776, 9.02], [3.969, 7.334, 11.947], [0.452, 1.395, 10.418], [4.22, 1.172, 8.673], [3.441, 1.125, 10.067], [7.399, 4.626, 5.416], [4.439, 8.884, 5.478], [8.222, 4.952, 7.863], [5.248, 6.187, 5.382], [5.803, 1.113, 8.982], [1.017, 6.368, 7.858], [5.783, 4.693, 5.799], [9.318, 7.638, 8.486], [9.279, 8.054, 13.664], [8.106, 4.007, 13.121], [2.536, 9.428, 15.018], [3.496, 0.753, 11.658], [9.464, 3.923, 13.984], [8.778, 4.847, 6.316], [6.217, 9.3, 10.414], [7.301, 9.563, 6.856], [8.658, 9.953, 6.077], [3.399, 5.816, 12.014], [5.51, 7.693, 12.368], [10.303, 7.266, 7.242], [7.671, 1.021, 10.506], [10.142, 0.188, 8.172], [4.367, 7.405, 7.547], [7.903, 2.641, 10.273], [7.586, 9.566, 8.458], [0.325, 8.695, 6.588], [10.347, 1.604, 8.94], [0.586, 2.57, 6.313], [8.26, 3.165, 11.748], [6.732, 8.081, 6.453], [0.464, 9.371, 10.132], [4.013, 7.704, 10.324], [8.687, 9.346, 21.682], [5.187, 6.623, 21.881], [1.688, 8.097, 23.266], [6.85, 8.246, 19.559], [3.429, 1.701, 23.69], [10.434, 0.261, 22.16], [5.18, 4.094, 21.684], [10.434, 5.51, 22.167], [10.068, 2.828, 19.643], [5.189, 8.096, 23.271], [3.511, 2.332, 20.051], [6.749, 9.119, 16.453], [6.935, 0.259, 22.168], [1.935, 9.695, 17.265], [6.933, 1.699, 23.696], [9.809, 5.696, 19.811], [10.437, 9.392, 23.634], [1.685, 6.622, 21.879], [7.966, 5.616, 12.957], [8.705, 7.457, 19.91], [1.684, 1.373, 21.874], [9.227, 0.188, 17.237], [8.681, 2.846, 23.271], [7.872, 9.681, 17.982], [4.442, 3.802, 17.786], [1.673, 4.294, 18.644], [8.486, 4.026, 19.497], [9.653, 6.359, 15.69], [1.682, 2.845, 23.268], [6.94, 9.392, 23.644], [2.925, 4.716, 16.068], [3.447, 8.453, 19.658], [3.437, 6.953, 23.69], [6.736, 2.68, 19.369], [10.3, 8.516, 19.779], [5.705, 0.153, 15.763], [5.056, 7.359, 19.681], [3.096, 5.657, 17.793], [10.434, 1.698, 23.692], [3.435, 5.51, 22.165], [8.686, 6.623, 21.88], [1.6, 9.002, 19.078], [1.487, 2.306, 19.705], [8.684, 1.376, 21.878], [9.763, 6.101, 13.768], [1.746, 2.32, 17.46], [3.439, 9.395, 23.642], [10.438, 6.95, 23.695], [1.489, 6.915, 17.918], [10.137, 5.957, 17.511], [5.192, 9.344, 21.685], [5.185, 1.372, 21.882], [6.422, 0.889, 17.718], [8.688, 8.097, 23.268], [6.934, 5.508, 22.169], [8.4, 4.807, 17.73], [3.871, 5.496, 19.936], [3.434, 0.259, 22.164], [6.925, 4.141, 23.645], [1.691, 9.344, 21.681], [1.157, 0.397, 19.622], [5.181, 2.847, 23.27], [4.826, 9.324, 14.508], [8.741, 7.592, 17.895], [4.889, 3.623, 19.667], [8.676, 4.096, 21.687], [6.939, 6.949, 23.696], [1.682, 4.094, 21.685], [3.46, 2.79, 16.22], [10.427, 4.141, 23.641], [3.43, 4.144, 23.642], [7.239, 0.372, 19.822], [10.098, 1.666, 15.378], [2.367, 2.268, 14.596], [6.9, 6.565, 16.026], [6.926, 5.468, 20.108], [2.647, 2.676, 13.331], [6.786, 3.528, 13.977], [0.893, 6.003, 12.723], [3.156, 8.225, 13.068], [2.738, 10.033, 16.256], [7.149, 1.251, 14.76], [3.754, 0.493, 16.428], [0.234, 4.081, 16.743], [5.224, 2.354, 15.324], [6.766, 1.321, 18.979], [3.532, 8.997, 14.168], [6.432, 2.404, 14.647], [4.805, 6.771, 17.798], [3.626, 2.07, 12.57], [1.179, 3.608, 17.533]]}, "structure_after_r2SCAN": {"cell_angstrom": [10.5, 10.5, 29.0], "elements": "O Si O O Si O O O Si O O O Si Si O O Si O O Si Si Si O O O O O O O Si Si O O Si O Si Si O Si O O O O O O O Si O O Si O Si O Si O Si O O O Si O O O Si O O Si Si O O O O O O Hf O O Hf O Hf O Hf O O Hf O O O O O O Hf O O Hf Hf O O Hf O Hf O O O O O O Hf Hf Hf O Hf O Hf Hf O Hf O O O O Hf O O O Hf Hf O O Hf O O O Hf O O Hf O O O Hf O O O Ba O Ba O B O O O B O O O O B B B O O B", "tags": "1110100111100111100000000110110111001101000010001111101001101001000010112221222212112121221121211111221121111122211211221122122112221211122212211111111111111111111", "positions_angstrom": [[2.038, -0.003, 11.96], [0.581, -0.056, 11.25], [5.988, 6.182, 9.236], [5.727, 4.44, 7.392], [5.938, 9.091, 11.977], [9.86, 3.636, 5.992], [4.069, 10.345, 7.731], [8.926, 8.029, 11.078], [1.905, 4.916, 11.914], [6.821, 3.708, 9.669], [7.339, 9.383, 12.744], [3.89, 1.062, 5.388], [5.192, 7.603, 6.176], [6.828, -0.024, 9.579], [1.488, 4.595, 10.348], [3.226, 5.729, 8.996], [1.634, 5.868, 9.3], [2.062, 2.992, 5.741], [9.553, 6.292, 6.15], [6.739, 4.906, 8.55], [4.602, 10.347, 6.186], [10.162, 10.208, 6.618], [0.714, 2.523, 7.928], [4.682, 3.587, 5.304], [3.867, 2.398, 7.647], [9.918, 10.152, 12.381], [1.98, 3.55, 12.75], [0.279, 1.008, 5.821], [9.058, 2.56, 9.174], [10.07, 7.963, 9.94], [3.622, 2.554, 6.027], [0.77, 6.911, 10.215], [4.733, 10.204, 12.074], [8.87, 8.858, 12.498], [6.201, 0.14, 6.353], [4.479, 6.776, 9.02], [3.929, 7.228, 11.891], [0.422, 1.335, 10.43], [4.22, 1.172, 8.673], [3.432, 1.072, 10.061], [7.399, 4.626, 5.416], [4.439, 8.884, 5.478], [8.222, 4.952, 7.863], [5.248, 6.187, 5.382], [5.797, 1.094, 9.006], [1.017, 6.368, 7.858], [5.783, 4.693, 5.799], [9.318, 7.638, 8.486], [9.317, 7.881, 13.668], [8.084, 3.791, 13.247], [2.484, 9.052, 15.059], [3.499, 0.648, 11.638], [9.504, 3.683, 13.989], [8.778, 4.847, 6.316], [6.249, 9.239, 10.405], [7.301, 9.563, 6.856], [8.658, 9.953, 6.077], [3.359, 5.712, 11.951], [5.479, 7.558, 12.304], [10.303, 7.266, 7.242], [7.664, 1.0, 10.521], [10.142, 0.188, 8.172], [4.367, 7.405, 7.547], [7.88, 2.625, 10.28], [7.586, 9.566, 8.458], [0.325, 8.695, 6.588], [10.347, 1.604, 8.94], [0.586, 2.57, 6.313], [8.17, 3.152, 11.77], [6.732, 8.081, 6.453], [0.444, 9.313, 10.123], [3.97, 7.691, 10.302], [8.622, 8.624, 21.722], [5.122, 5.901, 21.921], [1.623, 7.375, 23.307], [6.819, 7.585, 19.666], [3.364, 0.979, 23.731], [10.369, -0.462, 22.201], [5.115, 3.371, 21.725], [10.369, 4.787, 22.208], [10.038, 2.232, 19.63], [5.124, 7.374, 23.312], [3.483, 1.743, 20.057], [6.667, 8.586, 16.436], [6.87, -0.463, 22.208], [2.089, 9.089, 17.361], [6.868, 0.976, 23.736], [9.732, 5.096, 19.848], [10.372, 8.67, 23.674], [1.62, 5.9, 21.919], [7.842, 5.408, 13.29], [8.701, 6.903, 20.012], [1.619, 0.651, 21.915], [9.119, -0.371, 17.242], [8.616, 2.123, 23.312], [7.816, 9.066, 17.983], [4.399, 3.217, 17.803], [1.66, 3.705, 18.706], [8.446, 3.422, 19.49], [9.709, 6.029, 15.758], [1.616, 2.123, 23.308], [6.875, 8.67, 23.684], [2.891, 4.251, 16.136], [3.418, 7.791, 19.764], [3.372, 6.231, 23.731], [6.731, 2.044, 19.427], [10.283, 7.952, 19.844], [5.714, -0.278, 15.822], [5.041, 6.707, 19.783], [3.056, 5.093, 17.885], [10.369, 0.976, 23.732], [3.37, 4.788, 22.206], [8.621, 5.901, 21.92], [1.614, 8.352, 19.12], [1.468, 1.677, 19.72], [8.619, 0.654, 21.919], [9.748, 5.92, 13.828], [1.671, 1.787, 17.438], [3.374, 8.673, 23.683], [10.373, 6.228, 23.735], [1.437, 6.359, 18.028], [10.088, 5.454, 17.55], [5.127, 8.621, 21.726], [5.12, 0.65, 21.922], [6.34, 0.32, 17.779], [8.623, 7.374, 23.309], [6.869, 4.786, 22.209], [8.355, 4.249, 17.736], [3.827, 4.845, 19.994], [3.369, -0.463, 22.205], [6.86, 3.419, 23.686], [1.626, 8.622, 21.722], [1.188, -0.233, 19.624], [5.116, 2.125, 23.311], [4.763, 9.1, 14.454], [8.68, 7.041, 17.982], [4.884, 3.02, 19.671], [8.611, 3.373, 21.728], [6.874, 6.227, 23.737], [1.617, 3.372, 21.725], [3.403, 2.292, 16.207], [10.362, 3.419, 23.682], [3.365, 3.422, 23.683], [7.159, -0.29, 19.865], [9.988, 1.294, 15.402], [2.328, 2.013, 14.52], [6.82, 5.932, 16.085], [6.793, 4.722, 20.147], [2.648, 2.514, 13.29], [6.836, 3.16, 14.12], [0.824, 5.8, 12.695], [3.089, 8.091, 12.995], [2.758, 9.57, 16.318], [7.176, 0.877, 14.887], [3.727, 0.082, 16.464], [0.204, 3.601, 16.8], [5.192, 1.943, 15.324], [6.718, 0.693, 19.043], [3.471, 8.764, 14.141], [6.437, 2.014, 14.734], [4.791, 6.163, 17.892], [3.676, 1.954, 12.559], [1.136, 3.078, 17.583]]}, "run_times": ["melt and quench of 2 cells with the learned potential PET-MAD, 64 runs (163 atoms): 2,264 to 5,945 s each on 4 vCPUs (AMD EPYC, Intel Xeon).", "r²SCAN relaxation, 128 runs (163 atoms): 100 to 1,123 s each on 16 vCPUs (AMD EPYC, Intel Xeon).", "HSE06 single point, 4 runs (163 atoms): 363 to 443 s each on 16 vCPUs (AMD EPYC)."]}